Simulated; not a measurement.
{"title": "A matched pair for the selective deposition of Mo: MoOF₄, with BuSH as the inhibitor, on TiN(100) and on SiO₂", "precursor": "MoOF₄ [tetrafluorooxomolybdenum]", "inhibitor": "BuSH [butanethiol]", "co-reactant": "H₂ [hydrogen]", "series": ["Selective deposition: each precursor, after BuSH [butanethiol], on two surfaces. The first is bare TiN(100), and the second is amorphous SiO₂ with 4.1 OH per nm²", "Selective deposition: MoOF₄ [tetrafluorooxomolybdenum], after each inhibitor, on two surfaces. The first is bare TiN(100), and the second is amorphous SiO₂ with 4.1 OH per nm²"], "method": "Plane-wave PAW DFT, on periodic slabs. Learned potentials quenched any glass and proposed the poses and paths, and r²SCAN+rVV10 refined the lowest, so it gives the structures, bond lengths and charges. The other functionals' energies are single points on those structures, with hybrids only where the slab has a gap. A lower pose or path may exist, and only a few sorts of first reaction were searched. On a layer those were up to three sorts at what is left of the surface, and one attack on the inhibitor.", "known_errors": "Such calculations failed our test of whether they predict a measured selectivity. A kinetic rule, which we fixed beforehand, turned their energies into a call of growth on one surface, on the other, or with no selectivity. It was right for 22 of 50 published cases (44%), where always saying “no selectivity” is right for 25. Of the 25 selective cases it got 6 and had 3 backwards, and it called 9 of the other 25 selective. Where all the functionals agreed it was right for 19 of 38. On 24 further cases it got 11, as does that same guess. This tests the slabs, the energies and that rule together, and says nothing of any one energy's accuracy. The simpler comparisons of rates that are given here weren't tested themselves, and neither they nor the methods' agreement should be read as a forecast of whether or where a film grows. Each surface is one small, ideal patch, which is taken to stay as it is. A rate is that of the most reactive site that was found, however scarce, so a face with few such sites can seem as reactive as one with many. Steps, grain boundaries, dirt, later reactions, the precursor's decomposition in the gas and the growth of nuclei are left out, so a ratio of first steps' rates isn't a film's selectivity. This method's transition states missed our check against measurements: r²SCAN+rVV10 put 18 of 19, mostly of small molecules on silicon and metals, lower against the gas than experiments do, and was off by 0.38 eV on average (76% of their mean size, or 3.7 decades in a rate at 250 °C), and rev-vdW-DF2 by 0.30 eV (59%). A second check judged r²SCAN+rVV10's mean errors by pass marks that we fixed beforehand. Its measurements are mostly of small molecules, and its desorptions mostly of weakly bound ones, near 200 K. The 55 free-energy barriers to desorption from metals were 22% off, mostly too high, which passes, but is no better than guessing one value for all (rev-vdW-DF2 was 30% off, mostly too low, and misses). Without Au and Ag r²SCAN+rVV10's error is 32%, which would miss. The 31 on bare oxides and graphite were 18% off, which passes (rev-vdW-DF2 was 29% off, and misses). The 20 prefactors of desorption were 1.5 decades off, mostly too high, which only just passes, but is no better than guessing one value for all. The 16 free-energy barriers to a first reaction on metals were 26% off, mostly too low, which misses (rev-vdW-DF2 was 26% off, mostly too low, and misses). The 14 free-energy barriers to a layer's decomposition on metals were 51% off, mostly too high, which misses, and is no better than guessing one value for all (rev-vdW-DF2 was 50% off, and misses). The worst was four times too high, in a perfect layer that left its fragments no free site, and 3 more layers gave no value. The 10 chances that a precursor reacts at a collision were 4.2 decades off, too high in 8, which misses, and is no better than guessing one value for all (rev-vdW-DF2 was 4.0 decades off, too high in 8, and misses). About half of those references are our estimates from the dose that saturates a face, whereas the calculation is for its best site. The 12 chances that H₂ or CH₄ reacts at a collision with a metal were 1.6 decades off, too high in 12, which passes (rev-vdW-DF2 was 1.0 decades off, too high in 10, and passes). The 43 full layers' densities were 27% off, which misses. On metals the outcome was right for 42 of 43 molecules that react on heating, and 18 of 27 that leave whole, which misses. Another 5 of its slowest cases hadn't ended. No rate was checked for a precursor of Mo, Ru or Hf, on a native oxide, or for any precursor on a layer. The SiO₂ slab isn't in its lowest form. The values here count from the slab as it was prepared, unless they say otherwise.", "definitions": "Energies are electronic ones, in eV, with no zero-point term. A binding energy, a top and a reaction energy count from the surface and the molecule apart, and are negative where they lie lower. A reaction's top is its highest saddle, or what stands in for one, and its products may lie higher still. Its barrier is that top above the whole molecule's bound state, as it's given. No barrier was searched between that state and the gas or a path's start, so the desorption barrier is taken as the binding's size. A reaction's values are those of the site where its path was followed, and its product may lie lower at another. A table of the fastest reaction's rates takes each method's own fastest at each temperature. But on a layer each reaction's way in from the gas was followed too, and gives the top where it's the harder step. A layer's loss counts from the intact layer, with any co-reactant apart. It's that of one of the better-held molecules, so a weaker one may go sooner, and the last ones later. A method that has no value for it is given r²SCAN+rVV10's in the fates. Those and the uptakes are a freshly dosed layer's, before any co-reactant. A star marks what is bound to the surface, and ·H a molecule or ligand that has taken up a hydrogen.", "rates": {"about": "Rates are by transition-state theory, from each named method's energies on r²SCAN+rVV10's structures, with a value for each temperature. The spread is the range of the methods' logarithms. rev-vdW-DF2 and optB88-vdW are close kin, so their agreement shows little. Gases are ideal, with their translation, rigid rotation, symmetry number and spin. Calculated vibrations are r²SCAN+rVV10's harmonic ones, of the whole molecule and of the surface's light atoms that it engages. A small imaginary one counts as real, and any under 50 cm⁻¹ is raised to that. Vibrations from the clean face are r²SCAN+rVV10's harmonic ones for the same sort of state without the inhibitor, so they leave out any entropy that crowding takes. Estimated vibrations come from a rule of ours, which turns a gas's rigid motions into soft vibrations and is fitted to calculated ones, so their prefactors are only typical ones. On 919 calculated states, most of them outside that fit, it misses the free energy's thermal part by 12% on average (about 13-fold in a rate at 280 °C), and by far more with bulky ligands, so it's shifted to match a like calculated state where there is one. Every site is taken to cover 0.2 nm², to match the calculated one, to ignore its neighbours and to trap each molecule that strikes it while it's empty. Desorption follows from that by detailed balance. “At once” marks a constant over kT/h, about 10¹³ s⁻¹, where this theory fails and no spread is given. A reaction's rate is how fast an unreacted site is converted for good, if that were its only reaction. A product can fall back until its by-product leaves, or until a further step uses it up, which is assumed to take a second. Only the time that a site spends unreacted is counted, so a rate can exceed that step's. A layer's group that leaves as a molecule counts as lost only once it's in the gas. An H atom that splits off an arriving molecule on a metal is assumed not to return. The rate includes the wait for a molecule, so it can't exceed the collisions, and methods that all reach that limit may still differ on the barrier. Tunnelling, other conformers and a weakly bound molecule's free gliding are left out, so the spread isn't the whole error. These are single steps on an ideal face, and not rates of growth.", "celsius": [250, 400, 550], "pressures_Pa": {"precursor": 10, "inhibitor": 100, "co-reactant": 100}}, "surfaces": {"TiN(100)": {"is": "bare TiN(100)", "work_function_eV": {"r²SCAN+rVV10": 2.79}}, "SiO₂": {"is": "amorphous SiO₂ with 4.1 OH per nm²", "note": "This is one patch of 1.5 nm² of one glass, whose sites differ from each other and from other patches'. It has strained small rings, and hollows about 5 Å deep.", "slab's_band_edges_from_the_vacuum_eV": {"r²SCAN+rVV10": {"highest_filled": -8.15, "lowest_empty": -1.93}, "HSE06-D3(BJ)": {"highest_filled": -9.09, "lowest_empty": -1.75}}}}, "precursor_on_the_clean_surfaces": {"TiN(100)": {"cell": "1.16 nm², 104 atoms before the gas, 3×3 k-points and 570 eV", "whole_molecule": {"held_by": "1 bond between its O and the face's Ti, 3 bonds between its F and the face's Ti and 1 bond between its Mo and the face's N", "shortest_distances_Å": {"its O to the face's Ti": 1.79, "its F to the face's Ti": 1.99, "its Mo to the face's N": 2.11}, "its_most_stretched_bond": "Mo–O, by 18%", "bader_charge_of_the_bound_molecule_e": -1.66, "binding_energy_eV": {"r²SCAN+rVV10": -5.26, "rev-vdW-DF2": -4.16, "optB88-vdW": -4.47, "spread": "1.10 eV (21%)"}, "vibrations": "calculated", "desorption": {"log10_prefactor_per_second_at_400_C": 17.7, "log10_rate_constant_per_second": {"r²SCAN+rVV10": [-31.9, -20.8, -13.8], "rev-vdW-DF2": [-21.3, -12.6], "optB88-vdW": [-24.3, -14.9, -9.0]}}}, "fastest_reaction_by_r²SCAN+rVV10_at_400_C": {"equation": "MoOF₄ → MoOF₃* + F*", "doubts": ["Some of these results are doubtful; see the notes after them."], "sort": "scission of its Mo–F bond", "lengths_at_its_top_Å": {"Mo–F, parting": 2.92}, "bader_charge_of_the_gas's_atoms_at_its_end_e": -2.04, "reaction_energy_eV": {"r²SCAN+rVV10": -5.47, "rev-vdW-DF2": -4.56, "optB88-vdW": -4.87, "spread": "0.91 eV (17%)"}, "vibrations": "calculated", "log10_prefactor_per_second_at_400_C": 12.5, "notes_on_the_results": {"doubts": ["By r²SCAN+rVV10 at 400 °C its product mostly falls back, so its rate rests on the assumed further step, and would be higher if that is quicker."]}}, "other_reactions": [{"equation": "MoOF₄ → MoF₄* + O*", "r²SCAN+rVV10": {"reaction_energy_eV": -4.52}, "notes_on_the_results": {"doubts": ["At 400 °C its product mostly falls back."]}}]}, "SiO₂": {"cell": "1.45 nm², 101 atoms before the gas, 1×1 k-points and 570 eV", "whole_molecule": {"held_by": "1 bond between its Mo and the face's O and 1 hydrogen bond between its F and the face's H", "shortest_distances_Å": {"its Mo to the face's O": 2.35, "its F to the face's H": 1.87}, "its_most_stretched_bond": "Mo–F, by 3%", "bader_charge_of_the_bound_molecule_e": -0.07, "binding_energy_eV": {"r²SCAN+rVV10": -1.06, "rev-vdW-DF2": -0.86, "optB88-vdW": -0.98, "HSE06-D3(BJ)": -0.99, "ωB97M-V": -1.02, "spread": "0.20 eV (19%)"}, "vibrations": "calculated", "desorption": {"log10_prefactor_per_second_at_400_C": 17.1, "log10_rate_constant_per_second": {"r²SCAN+rVV10": [8.1, 10.2, 11.4], "rev-vdW-DF2": [10.1, 11.7, 12.7], "optB88-vdW": [8.9, 10.7, 11.9], "HSE06-D3(BJ)": [8.8, 10.7, 11.8], "ωB97M-V": [8.5, 10.4, 11.6], "spread": [2.0, 1.5, 1.3]}}}, "fastest_reaction_by_r²SCAN+rVV10_at_400_C": {"equation": "O–H* + MoOF₄ → O–MoOF₃* + HF", "sort": "exchange of its F with the face's O–H", "lengths_at_its_top_Å": {"O–H, parting": 1.03, "H–F, forming": 1.41, "Mo–O, forming": 2.06}, "reaction_energy_with_the_by_product_in_the_gas_eV": {"r²SCAN+rVV10": -0.51, "rev-vdW-DF2": -0.34, "optB88-vdW": -0.46, "HSE06-D3(BJ)": -0.55, "ωB97M-V": -0.55, "spread": "0.21 eV (41%)"}, "desorption_barrier_of_the_by_product_eV": {"r²SCAN+rVV10": 0.29, "rev-vdW-DF2": 0.25, "optB88-vdW": 0.25, "HSE06-D3(BJ)": 0.2, "ωB97M-V": 0.18, "spread": "0.11 eV (38%)"}, "vibrations": "calculated", "log10_prefactor_per_second_at_400_C": 12.5}, "other_reactions": [{"equation": "O–H* + MoOF₄ → O–MoF₄(OH)*", "r²SCAN+rVV10": {"reaction_energy_eV": -0.4}, "notes_on_the_results": {"doubts": ["At 400 °C its product mostly falls back."]}}, {"equation": "MoOF₄ → MoOF₃* + F*, opening one of the face's Si–O bonds", "r²SCAN+rVV10": {"reaction_energy_eV": -1.48}, "notes_on_the_results": {"doubts": ["At 400 °C its product mostly falls back."]}}]}}, "inhibitor_on_the_clean_surfaces": {"TiN(100)": {"cell": "1.16 nm², 104 atoms before the gas, 3×3 k-points and 510 eV", "whole_molecule": {"held_by": "1 bond between its S and the face's Ti", "shortest_distances_Å": {"its S to the face's Ti": 2.68}, "bader_charge_of_the_bound_molecule_e": -0.04, "binding_energy_eV": {"r²SCAN+rVV10": -1.06, "rev-vdW-DF2": -0.93, "optB88-vdW": -1.07, "spread": "0.14 eV (13%)"}, "vibrations": "calculated", "desorption": {"log10_prefactor_per_second_at_400_C": 17.3, "log10_rate_constant_per_second": {"r²SCAN+rVV10": [8.3, 10.3, 11.6], "rev-vdW-DF2": [9.6, 11.3, 12.4], "optB88-vdW": [8.2, 10.3, 11.5], "spread": [1.4, 1.0, 0.9]}}}, "fastest_reaction_by_r²SCAN+rVV10_at_400_C": {"equation": "BuSH → SBu* + H*, by S–H scission, with the H going to the face's N", "doubts": ["Some of these results are doubtful; see the notes after them."], "sort": "scission of its S–H bond at the face's N", "lengths_at_its_top_Å": {"S–H, parting": 1.55, "H–N, forming": 1.45}, "bader_charge_of_the_gas's_atoms_at_its_end_e": -0.27, "vibrations": "calculated and estimated", "log10_prefactor_per_second_at_400_C": 13.5, "notes_on_the_results": {"doubts": ["By r²SCAN+rVV10 at 400 °C its H could return within a second, so its rate holds only if that H is carried off."]}}, "other_reactions": [{"equation": "BuSH → SBu* + H*, by S–H scission, on the face's metal atoms"}, {"equation": "BuSH → SH* + C₄H₉*", "notes_on_the_results": {"doubts": ["At 400 °C its product mostly falls back."]}}]}, "SiO₂": {"cell": "1.45 nm², 101 atoms before the gas, 1×1 k-points and 540 eV", "whole_molecule": {"held_by": "2 hydrogen bonds between its S and the face's H", "shortest_distances_Å": {"its S to the face's H": 2.17}, "bader_charge_of_the_bound_molecule_e": 0.09, "binding_energy_eV": {"r²SCAN+rVV10": -0.94, "rev-vdW-DF2": -0.9, "optB88-vdW": -1.14, "HSE06-D3(BJ)": -1.03, "ωB97M-V": -0.94, "spread": "0.24 eV (26%)"}, "vibrations": "calculated", "desorption": {"log10_prefactor_per_second_at_400_C": 17.2, "log10_rate_constant_per_second": {"r²SCAN+rVV10": [9.5, 11.2, 12.3], "rev-vdW-DF2": [9.9, 11.6, 12.6], "optB88-vdW": [7.5, 9.7, 11.1], "HSE06-D3(BJ)": [11.8], "ωB97M-V": [9.5, 11.3, 12.3]}}}, "fastest_reaction_by_r²SCAN+rVV10_at_400_C": {"equation": "OH* + BuSH → SBu* + H₂O", "sort": "condensation of its S–H with the face's O–H group", "lengths_at_its_top_Å": {"S–H, parting": 1.68, "Si–O, parting": 1.74, "H–O, forming": 1.16, "Si–S, forming": 2.47}, "desorption_barrier_of_the_by_product_eV": {"r²SCAN+rVV10": 0.2, "rev-vdW-DF2": 0.06, "optB88-vdW": 0.13, "HSE06-D3(BJ)": 0.06, "ωB97M-V": 0.17, "spread": "0.14 eV (70%)"}, "vibrations": "calculated", "log10_prefactor_per_second_at_400_C": 11.9}, "other_reactions": [{"equation": "BuSH → SBu* + H*, by S–H scission, opening one of the face's Si–O bonds", "notes_on_the_results": {"doubts": ["At 400 °C its product mostly falls back.", "A path with a saddle 0.12 eV lower was passed over, for its poorer product or its other stages."]}}]}}, "inhibitor_layers": {"TiN(100)": {"form": "a layer of C₄H₉S from BuSH, held by S–Ti bonds (BuSH → C₄H₉S* + ½ H₂)", "doubts": ["Some of these results are doubtful; see the notes after them."], "molecules_in_the_cell": 10, "molecules_per_nm2": 5.6, "height_Å": 7.6, "bonds_to_the_face": {"S–Ti": {"for_each_molecule": 1.8, "mean_Å": 2.59}}, "share_of_the_face_hidden_from_above": 1.0, "widest_opening_from_above_Å": 0.1, "widest_opening_with_one_missing_Å": 0.3, "energy_of_adding_the_first_eV": {"r²SCAN+rVV10": -1.57, "rev-vdW-DF2": -1.33, "optB88-vdW": -1.49, "spread": "0.24 eV (15%)"}, "loss_by_heat": {"equation": "C₄H₉S* → C₄H₉* + S*", "doubts": ["Like thiolates on this face pass their alkyl to a neighbour's S, over far lower tops. No such path was calculated here, so the layer may go sooner than this.", "Some of these results are doubtful; see the notes after them."], "reaction_energy_eV": {"r²SCAN+rVV10": 2.25, "rev-vdW-DF2": 2.47, "optB88-vdW": 2.38, "spread": "0.22 eV (10%)"}, "vibrations": "calculated and estimated", "notes_on_the_results": {"doubts": ["By r²SCAN+rVV10 at 400 °C its product mostly falls back, so its rate of crossing is an upper limit on its decomposing by this path.", "A stretch of its way has no located saddle, and a higher one may lie there.", "In C₄H₉S* → C₄H₉* + S* nothing was followed to the gas. Its products lie where the path ended, which may be far above their lowest places. So the molecule may decompose nearly as fast as it crosses that top.", "The layer is crowded, in that its weakest molecule gains up to 0.6 eV less than a lone one in r²SCAN+rVV10. Any one molecule's loss can relieve that, so a fast loss may only thin the layer."]}}, "loss_by_H₂": {"equation": "C₄H₉S* + H₂ → BuSH + H* (one of its paths)", "doubts": ["Some of these results are doubtful; see the notes after them."], "vibrations": "calculated", "notes_on_the_results": {"doubts": ["A stretch of its way has no located saddle, and a higher one may lie there.", "This is of H₂'s binding. No bound state of the whole molecule was found.", "The layer is crowded, in that its weakest molecule gains up to 0.6 eV less than a lone one in r²SCAN+rVV10. Any one molecule's loss can relieve that, so a fast loss may only thin the layer."]}}, "notes_on_the_results": {"doubts": ["The program warned of the cell with 8 molecules (density in vacuum).", "The program warned of the cell with 10 molecules (density in vacuum).", "The program warned of the cell with 11 molecules (density in vacuum)."]}}, "SiO₂": {"form": "a layer of C₄H₉S from BuSH, held by S–Si bonds, in place of some of the face's OH (BuSH + OH* → C₄H₉S* + H₂O)", "molecules_in_the_cell": 5, "molecules_per_nm2": 3.4, "height_Å": 3.5, "bonds_to_the_face": {"S–Si": {"for_each_molecule": 1.0, "mean_Å": 2.11}}, "share_of_the_face_hidden_from_above": 0.94, "widest_opening_from_above_Å": 1.6, "widest_opening_with_one_missing_Å": 2.4, "face's_protons_left_in_the_cell": {"O–H": 1}, "energy_of_adding_the_first_eV": {"r²SCAN+rVV10": 0.24, "rev-vdW-DF2": 0.19, "optB88-vdW": 0.06, "HSE06-D3(BJ)": 0.06, "ωB97M-V": 0.2, "spread": "0.18 eV (75%)"}, "notes_on_the_results": {"doubts": ["By r²SCAN+rVV10 this form wouldn't be taken up in 100 s at 100 Pa and then stay for a second, between 100 and 300 °C, so the layer may not form.", "At 200 °C, with the inhibitor at 100 Pa and what it gives off at 0.1 Pa, this layer's free energy is about 1.7 eV a cell above that of the clean face, by r²SCAN+rVV10 and a lone molecule's thermal terms. So it would fill only with more of the inhibitor, or less of that gas."]}}}, "precursor_on_a_full_layer": {"TiN(100)": {"cell": "1.78 nm², with 300 atoms in the slab and its layer, 2×2 k-points and a cutoff of 570 eV", "doubts": ["Some of these results are doubtful; see the notes after them."], "not_searched": ["The clean face's reaction MoOF₄ → MoF₄* + O* wasn't searched here."], "whole_molecule": {"held_by": "the charge that it has traded with the surface, with no bond or hydrogen bond, going by distances", "shortest_distances_Å": {"its Mo to an inhibitor's C": 3.35}, "height_of_its_Mo_above_the_undisturbed_layer's_highest_heavy_atom_Å": 2.9, "bader_charge_of_the_bound_molecule_e": -0.41, "binding_energy_eV": {"r²SCAN+rVV10": -0.72, "rev-vdW-DF2": -0.58, "optB88-vdW": -0.74, "spread": "0.16 eV (22%)"}, "vibrations": "estimated", "desorption": {"log10_prefactor_per_second_at_400_C": 15.9, "log10_rate_constant_per_second": {"r²SCAN+rVV10": [10.4, 11.6, 12.4], "rev-vdW-DF2": [11.7, 12.7, "at once"], "optB88-vdW": [10.2, 11.5, 12.3], "spread": [1.5, 1.2, null]}}}, "notes_on_the_results": {"doubts": ["The bound precursor is partly or wholly an ion, with no bond to the face or the layer. Such ions repel, so this binding holds only for about one to a cell, and doesn't show that they would fill the sites. No hybrid checked that transfer of charge, which semilocal functionals tend to overstate.", "The search met a form of the layer that lies 0.61 eV below the one that it was given, and its energies count from that."]}}, "SiO₂": "It wasn't calculated, since this layer isn't shown to stay at any of these temperatures, by any of the methods."}, "precursor_on_a_layer_with_one_molecule_missing": {"TiN(100)": {"cell": "1.78 nm², with 286 atoms in the slab and its layer, 2×2 k-points and a cutoff of 570 eV", "doubts": ["Some of these results are doubtful; see the notes after them."], "not_searched": ["The clean face's reaction MoOF₄ → MoF₄* + O* wasn't searched here."], "whole_molecule": {"held_by": "the charge that it has traded with the surface, with no bond or hydrogen bond, going by distances", "shortest_distances_Å": {"its Mo to an inhibitor's H": 2.98}, "height_of_its_Mo_above_the_undisturbed_layer's_highest_heavy_atom_Å": 0.7, "bader_charge_of_the_bound_molecule_e": -0.56, "binding_energy_eV": {"r²SCAN+rVV10": -0.89, "rev-vdW-DF2": -0.65, "optB88-vdW": -0.88, "spread": "0.24 eV (27%)"}, "vibrations": "estimated", "desorption": {"log10_prefactor_per_second_at_400_C": 15.9, "log10_rate_constant_per_second": {"r²SCAN+rVV10": [8.7, 10.3, 11.3], "rev-vdW-DF2": [11.1, 12.2, 12.8], "optB88-vdW": [8.8, 10.4, 11.4], "spread": [2.4, 1.9, 1.5]}}}, "notes_on_the_results": {"doubts": ["The whole precursor binds more strongly once it has entered between the inhibitors, which is listed as a reaction.", "The bound precursor is partly or wholly an ion, with no bond to the face or the layer. Such ions repel, so this binding holds only for about one to a cell, and doesn't show that they would fill the sites. No hybrid checked that transfer of charge, which semilocal functionals tend to overstate.", "The search met a form of the layer that lies 0.19 eV below the one that it was given, and its energies count from that."]}}, "SiO₂": "It wasn't calculated, since this layer isn't shown to stay at any of these temperatures, by any of the methods."}, "comparison": {"about": "These are calculated steps on ideal slabs, and no forecast of whether or where a film grows, even where the methods agree. A rule that we built on such steps called 22 of 50 published cases of selective deposition rightly (44%), where always saying “no selectivity” gets 25. What follows comes from the same states as the rates above. The precursor's uptake is how often an empty site gains it for at least a second. Where the bound molecule stays that long, every collision is assumed to count, less any that a calculated saddle before that state turns back. Otherwise it's the collisions times the chance of its likeliest reaction that leaves its central atom there. It has a range where a product can fall back or carry that atom off, or where the whole molecule, if it ignored its neighbours, would fill most sites but leaves within a second, as the further step that uses that state up takes a second or no time. Where r²SCAN+rVV10 has a by-product leave within that second, its calculated exit is the further step, and gives no range. By our own criterion the inhibitor stays where a lone molecule takes the layer's form within 100 s at 100 Pa, and then can't return to the gas within a second. A form that loses an H to a metal, or an acidic one to a bare metallic nitride's N or a metal's adsorbed O (whose hop to the metal is assumed), stays instead unless it's over 0.2 eV uphill in free energy, with that H adsorbed or gone as H₂ at 0.1 Pa, and always where we lack the H's energy. The layer is then taken to be complete, unless heat removes one of its molecules, or takes one over the top of a scission on a metal (other than a β hydrogen's), within a second, which may only thin it, and the precursor then has no rate. Nor has it where a form that wouldn't last crosses such a top, or loses one of two fragments other than H, sooner than it returns to the gas. Otherwise, where no form stays the surface is taken to be clean, though a few molecules may still break there, and where only another form does, whose layer wasn't calculated, the precursor has no rate. A layer is full by our own cut-off on what a further molecule gains, and a missing molecule's site is as it was before the inhibitor came. Further bonds, cross-links and reactions of a molecule's leftover ligands are left out, and only a few sorts of loss were searched. A form that has given off a by-product is assumed not to return, though on a hydroxylated oxide it might, by taking a neighbouring OH's proton.", "the_inhibitor's_fate": {"TiN(100)": {"note": "These leave out a possible way of decomposing, which wasn't searched.", "r²SCAN+rVV10": ["stays", "stays", "stays unless it decomposes"], "rev-vdW-DF2": ["stays", "stays", "stays unless it decomposes"], "optB88-vdW": ["stays", "stays", "stays unless it decomposes"]}, "SiO₂": {"r²SCAN+rVV10": ["reacts too slowly to stay", "reacts too slowly to stay", "reacts too slowly to stay"], "rev-vdW-DF2": ["reacts too slowly to stay", "reacts too slowly to stay", "reacts too slowly to stay"], "optB88-vdW": ["reacts too slowly to stay", "reacts too slowly to stay", "reacts too slowly to stay"], "HSE06-D3(BJ)": ["reacts too slowly to stay", "reacts too slowly to stay", "reacts too slowly to stay"], "ωB97M-V": ["reacts too slowly to stay", "reacts too slowly to stay", "reacts too slowly to stay"]}}, "log10_of_the_precursor's_uptake_on_TiN(100)_over_that_on_SiO₂": {"without the inhibitor": {"r²SCAN+rVV10": [0.0], "rev-vdW-DF2": [0.7, 1.5, 2.1], "optB88-vdW": [0.1, 0.8, 1.5]}}, "at_400_C": {"the inhibitor": "By r²SCAN+rVV10, on TiN(100) the inhibitor stays, and on SiO₂ it reacts too slowly to stay. On TiN(100) the layer's form lasts only if the H that it loses is carried off. On TiN(100) the layer may decompose far sooner than calculated, by a scission that wasn't searched.", "without the inhibitor": "By r²SCAN+rVV10, on TiN(100) the precursor binds by 5.3 eV and stays, and is assumed to be taken up at every collision, which is an upper limit, as any barrier on its way in is left out. On SiO₂ the precursor is taken up by reacting (O–H* + MoOF₄ → O–MoOF₃* + HF), at about 10^4 s⁻¹. Its calculated uptake is within tenfold on the two by r²SCAN+rVV10 and optB88-vdW, but at least tenfold faster on TiN(100) by rev-vdW-DF2. It's over 1 s⁻¹ on both by all 3 methods."}}, "run_times": {"about": "Measured hours of all the calculations that this pair draws on, most of which other records share. A card is a GPU.", "programs": ["dft", "dft", "PET-MAD-S 1.6.0", "simple-dftd3 1.7"], "r²SCAN+rVV10": {"core_hours": 2555.9}, "rev-vdW-DF2": {"core_hours": 250.54}, "optB88-vdW": {"core_hours": 270.98}, "HSE06-D3(BJ)": {"core_hours": 0.29, "card_hours": 0.14}, "ωB97M-V": {"core_hours": 0.83, "card_hours": 0.25}, "searches, and other runs": {"core_hours": 1039.54, "card_hours": 0.33}}}